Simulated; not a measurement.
{"material": "amorphous Zr₀.₈Sn₀.₂O₂ on 4H-SiC", "family": "amorphous insulators on GaN and silicon carbide", "design": {"channel": "4H-SiC", "host": "Zr", "guest": "Sn", "share": 0.2, "nitrogen": 0}, "what": "one periodic stack of amorphous Zr₀.₈Sn₀.₂O₂ and 4H-SiC(0001), with two interfaces", "formula": "Sn6Zr24C120H24O72Si120", "method": "Quenched from the melt with the learned potential PET-MAD, and partly relaxed in r²SCAN with the channel's inner planes held. The barriers use this stack's line-up, HSE06 edges for the channel, and dielectric-dependent PBE0 edges for the vibrating glass. The channel is two mirrored halves, whose backs are capped with hydrogen and face each other across a gap.", "check_against_measurements": {"summary": "Barriers for holes were compared with 18 photoemission values from three groups, mostly of simple oxides on GaN. A change of insulator within one group's values was 0.63 eV off, against 1.03 eV for predicting no change, but among the metal oxides alone it was hardly better than predicting no change. Barriers for electrons failed the same check (1.6 eV off, no better than no change), and oxynitrides, the interface's own dipole and the other properties are unchecked.", "properties": {"barrier for holes": {"bar": "missed, with an error in a change of 0.63 eV, where 0.5 was allowed and predicting no change gives 1.03", "least_change_taken_as_resolved": "0.65 eV"}}, "failed": {"barrier for electrons": "an error in a change of 1.63 eV, against a bar of 0.50 and 1.60 for predicting no change"}}, "known_limit": "Against 12 measured cases on GaN and SiC, ten of this method's conduction edges were within about 0.8 eV, as often high as low. MgO's was about 3 eV too low, and that of an oxide of Al and Ti 1.5 eV too high. So a change in the barrier for electrons between insulators was no better than predicting none.", "caveats": ["By our own rule, a cell is partly crystallised if its cations' strongest Bragg peak is over half a perfect crystal's. Glassy ones have 0.15 to 0.4 of it, and some lie between.", "The hybrid's gaps of these glasses can miss those of real films by about 2 eV either way. Silica's is 9.9 eV against a measured 8.9 (Afanas'ev and Stesmans, 2000), and MgO's barriers on GaN are 2.3 eV for holes and 0.1 for electrons, against a measured 1.2 and 2.8 (Supardan and colleagues, 2019)."], "quench_ps": 13.8, "partly_crystallised": false, "strongest_bragg_peak_of_the_cations": 0.473, "barriers_ev": {"electrons": null, "holes": null}, "r2scan_gap_at_one_k_point_ev": 0.015, "largest_force_left_ev_angstrom": 0.083, "structure_from_learned_potential": {"lattice_angstrom": [[9.228, 5.328, 0.0], [-9.228, 5.328, 0.0], [0.0, 0.0, 43.822]], "sites_fractional": [["Si", 0.0004, 0.4969, 0.6266], ["Si", 0.1684, 0.8364, 0.6244], ["Si", 0.0007, 0.0045, 0.6241], ["Si", 0.1655, 0.3318, 0.6273], ["Si", 0.3386, 0.6736, 0.6287], ["Si", 0.335, 0.1701, 0.6258], ["Si", 0.5059, 0.505, 0.6265], ["Si", 0.672, 0.8361, 0.6244], ["Si", 0.5014, 0.0035, 0.627], ["Si", 0.6677, 0.3371, 0.6262], ["Si", 0.8398, 0.6722, 0.6246], ["Si", 0.8328, 0.1656, 0.6248], ["C", 0.1683, 0.6668, 0.6122], ["C", 0.3361, 0.0033, 0.6111], ["C", 0.1697, 0.1695, 0.6107], ["C", 0.3352, 0.5031, 0.6135], ["C", 0.5029, 0.8374, 0.6118], ["C", 0.5015, 0.3363, 0.6112], ["C", 0.6708, 0.6687, 0.6103], ["C", 0.8347, 0.0022, 0.6093], ["C", 0.6664, 0.1695, 0.6114], ["C", 0.8355, 0.5019, 0.6114], ["C", 0.0025, 0.8373, 0.61], ["C", 0.0012, 0.333, 0.6108], ["Si", 0.1671, 0.6661, 0.5688], ["Si", 0.3342, 0.0008, 0.5682], ["Si", 0.1673, 0.1675, 0.5681], ["Si", 0.3334, 0.5007, 0.5694], ["Si", 0.5, 0.8341, 0.5687], ["Si", 0.5001, 0.3338, 0.5684], ["Si", 0.6672, 0.6667, 0.5679], ["Si", 0.8335, 0.0004, 0.5674], ["Si", 0.6662, 0.167, 0.5684], ["Si", 0.8335, 0.4999, 0.5684], ["Si", 0.0002, 0.8339, 0.5676], ["Si", 0.0005, 0.3333, 0.5683], ["C", 0.1667, 0.5, 0.5537], ["C", 0.3333, 0.8333, 0.5537], ["C", 0.1667, 1.0, 0.5537], ["C", 0.3333, 0.3333, 0.5537], ["C", 0.5, 0.6667, 0.5537], ["C", 0.5, 0.1667, 0.5537], ["C", 0.6667, 0.5, 0.5537], ["C", 0.8333, 0.8333, 0.5537], ["C", 0.6667, 1.0, 0.5537], ["C", 0.8333, 0.3333, 0.5537], ["C", 0.0, 0.6667, 0.5537], ["C", 0.0, 0.1667, 0.5537], ["Si", 0.1667, 0.5, 0.5104], ["Si", 0.3333, 0.8333, 0.5104], ["Si", 0.1667, 1.0, 0.5104], ["Si", 0.3333, 0.3333, 0.5104], ["Si", 0.5, 0.6667, 0.5104], ["Si", 0.5, 0.1667, 0.5104], ["Si", 0.6667, 0.5, 0.5104], ["Si", 0.8333, 0.8333, 0.5104], ["Si", 0.6667, 1.0, 0.5104], ["Si", 0.8333, 0.3333, 0.5104], ["Si", 0.0, 0.6667, 0.5104], ["Si", 0.0, 0.1667, 0.5104], ["C", 0.1667, 0.6667, 0.496], ["C", 0.3333, 0.0, 0.496], ["C", 0.1667, 0.1667, 0.496], ["C", 0.3333, 0.5, 0.496], ["C", 0.5, 0.8333, 0.496], ["C", 0.5, 0.3333, 0.496], ["C", 0.6667, 0.6667, 0.496], ["C", 0.8333, 0.0, 0.496], ["C", 0.6667, 0.1667, 0.496], ["C", 0.8333, 0.5, 0.496], ["C", 0.0, 0.8333, 0.496], ["C", 0.0, 0.3333, 0.496], ["Si", 0.1667, 0.6667, 0.453], ["Si", 0.3333, 0.0, 0.453], ["Si", 0.1667, 0.1667, 0.453], ["Si", 0.3333, 0.5, 0.453], ["Si", 0.5, 0.8333, 0.453], ["Si", 0.5, 0.3333, 0.453], ["Si", 0.6667, 0.6667, 0.453], ["Si", 0.8333, 0.0, 0.453], ["Si", 0.6667, 0.1667, 0.453], ["Si", 0.8333, 0.5, 0.453], ["Si", 0.0, 0.8333, 0.453], ["Si", 0.0, 0.3333, 0.453], ["C", 1.0, 0.5, 0.4387], ["C", 0.1667, 0.8333, 0.4387], ["C", 0.0, 0.0, 0.4387], ["C", 0.1667, 0.3333, 0.4387], ["C", 0.3333, 0.6667, 0.4387], ["C", 0.3333, 0.1667, 0.4387], ["C", 0.5, 0.5, 0.4387], ["C", 0.6667, 0.8333, 0.4387], ["C", 0.5, 1.0, 0.4387], ["C", 0.6667, 0.3333, 0.4387], ["C", 0.8333, 0.6667, 0.4387], ["C", 0.8333, 0.1667, 0.4387], ["Si", 1.0, 0.5, 0.3955], ["Si", 0.1667, 0.8333, 0.3955], ["Si", 0.0, 0.0, 0.3955], ["Si", 0.1667, 0.3333, 0.3955], ["Si", 0.3333, 0.6667, 0.3955], ["Si", 0.3333, 0.1667, 0.3955], ["Si", 0.5, 0.5, 0.3955], ["Si", 0.6667, 0.8333, 0.3955], ["Si", 0.5, 1.0, 0.3955], ["Si", 0.6667, 0.3333, 0.3955], ["Si", 0.8333, 0.6667, 0.3955], ["Si", 0.8333, 0.1667, 0.3955], ["C", 0.1667, 0.6667, 0.3811], ["C", 0.3333, 0.0, 0.3811], ["C", 0.1667, 0.1667, 0.3811], ["C", 0.3333, 0.5, 0.3811], ["C", 0.5, 0.8333, 0.3811], ["C", 0.5, 0.3333, 0.3811], ["C", 0.6667, 0.6667, 0.3811], ["C", 0.8333, 0.0, 0.3811], ["C", 0.6667, 0.1667, 0.3811], ["C", 0.8333, 0.5, 0.3811], ["C", 0.0, 0.8333, 0.3811], ["C", 0.0, 0.3333, 0.3811], ["H", 0.1667, 0.6667, 0.3567], ["H", 0.3333, 0.0, 0.3567], ["H", 0.1667, 0.1667, 0.3567], ["H", 0.3333, 0.5, 0.3567], ["H", 0.5, 0.8333, 0.3567], ["H", 0.5, 0.3333, 0.3567], ["H", 0.6667, 0.6667, 0.3567], ["H", 0.8333, 0.0, 0.3567], ["H", 0.6667, 0.1667, 0.3567], ["H", 0.8333, 0.5, 0.3567], ["H", 0.0, 0.8333, 0.3567], ["H", 0.0, 0.3333, 0.3567], ["Si", 0.992, 0.5033, 0.9998], ["Si", 0.1614, 0.8388, 0.9975], ["Si", 0.9956, 0.0034, 0.9985], ["Si", 0.167, 0.3428, 0.9983], ["Si", 0.334, 0.6713, 0.9996], ["Si", 0.333, 0.1679, 0.9986], ["Si", 0.4999, 0.5034, 0.999], ["Si", 0.6663, 0.8403, 0.9998], ["Si", 0.4993, 0.0005, 0.0013], ["Si", 0.6616, 0.3312, 0.0013], ["Si", 0.8308, 0.67, 0.9992], ["Si", 0.8355, 0.173, 0.0001], ["C", 0.1632, 0.6703, 0.0125], ["C", 0.3306, 0.001, 0.0142], ["C", 0.1656, 0.1715, 0.0121], ["C", 0.3335, 0.5033, 0.0141], ["C", 0.4991, 0.8351, 0.0152], ["C", 0.4972, 0.3353, 0.0143], ["C", 0.6654, 0.6709, 0.0136], ["C", 0.8334, 0.0057, 0.0146], ["C", 0.6673, 0.1685, 0.0151], ["C", 0.8277, 0.5019, 0.0148], ["C", 0.9963, 0.8369, 0.0139], ["C", 0.0002, 0.3396, 0.0142], ["Si", 0.1661, 0.6676, 0.0565], ["Si", 0.3322, 0.9998, 0.057], ["Si", 0.1665, 0.1676, 0.0563], ["Si", 0.3334, 0.5003, 0.057], ["Si", 0.4998, 0.8333, 0.0576], ["Si", 0.4992, 0.3336, 0.0572], ["Si", 0.6665, 0.6674, 0.0569], ["Si", 0.8335, 0.0009, 0.0573], ["Si", 0.6671, 0.1669, 0.0577], ["Si", 0.8325, 0.5005, 0.0575], ["Si", 0.9994, 0.8341, 0.0568], ["Si", 0.0004, 0.3345, 0.0572], ["C", 0.1667, 0.5, 0.0717], ["C", 0.3333, 0.8333, 0.0717], ["C", 0.1667, 1.0, 0.0717], ["C", 0.3333, 0.3333, 0.0717], ["C", 0.5, 0.6667, 0.0717], ["C", 0.5, 0.1667, 0.0717], ["C", 0.6667, 0.5, 0.0717], ["C", 0.8333, 0.8333, 0.0717], ["C", 0.6667, 1.0, 0.0717], ["C", 0.8333, 0.3333, 0.0717], ["C", 0.0, 0.6667, 0.0717], ["C", 0.0, 0.1667, 0.0717], ["Si", 0.1667, 0.5, 0.1149], ["Si", 0.3333, 0.8333, 0.1149], ["Si", 0.1667, 1.0, 0.1149], ["Si", 0.3333, 0.3333, 0.1149], ["Si", 0.5, 0.6667, 0.1149], ["Si", 0.5, 0.1667, 0.1149], ["Si", 0.6667, 0.5, 0.1149], ["Si", 0.8333, 0.8333, 0.1149], ["Si", 0.6667, 1.0, 0.1149], ["Si", 0.8333, 0.3333, 0.1149], ["Si", 0.0, 0.6667, 0.1149], ["Si", 0.0, 0.1667, 0.1149], ["C", 0.1667, 0.6667, 0.1293], ["C", 0.3333, 0.0, 0.1293], ["C", 0.1667, 0.1667, 0.1293], ["C", 0.3333, 0.5, 0.1293], ["C", 0.5, 0.8333, 0.1293], ["C", 0.5, 0.3333, 0.1293], ["C", 0.6667, 0.6667, 0.1293], ["C", 0.8333, 0.0, 0.1293], ["C", 0.6667, 0.1667, 0.1293], ["C", 0.8333, 0.5, 0.1293], ["C", 0.0, 0.8333, 0.1293], ["C", 0.0, 0.3333, 0.1293], ["Si", 0.1667, 0.6667, 0.1724], ["Si", 0.3333, 0.0, 0.1724], ["Si", 0.1667, 0.1667, 0.1724], ["Si", 0.3333, 0.5, 0.1724], ["Si", 0.5, 0.8333, 0.1724], ["Si", 0.5, 0.3333, 0.1724], ["Si", 0.6667, 0.6667, 0.1724], ["Si", 0.8333, 0.0, 0.1724], ["Si", 0.6667, 0.1667, 0.1724], ["Si", 0.8333, 0.5, 0.1724], ["Si", 0.0, 0.8333, 0.1724], ["Si", 0.0, 0.3333, 0.1724], ["C", 1.0, 0.5, 0.1866], ["C", 0.1667, 0.8333, 0.1866], ["C", 0.0, 0.0, 0.1866], ["C", 0.1667, 0.3333, 0.1866], ["C", 0.3333, 0.6667, 0.1866], ["C", 0.3333, 0.1667, 0.1866], ["C", 0.5, 0.5, 0.1866], ["C", 0.6667, 0.8333, 0.1866], ["C", 0.5, 1.0, 0.1866], ["C", 0.6667, 0.3333, 0.1866], ["C", 0.8333, 0.6667, 0.1866], ["C", 0.8333, 0.1667, 0.1866], ["Si", 1.0, 0.5, 0.2298], ["Si", 0.1667, 0.8333, 0.2298], ["Si", 0.0, 0.0, 0.2298], ["Si", 0.1667, 0.3333, 0.2298], ["Si", 0.3333, 0.6667, 0.2298], ["Si", 0.3333, 0.1667, 0.2298], ["Si", 0.5, 0.5, 0.2298], ["Si", 0.6667, 0.8333, 0.2298], ["Si", 0.5, 1.0, 0.2298], ["Si", 0.6667, 0.3333, 0.2298], ["Si", 0.8333, 0.6667, 0.2298], ["Si", 0.8333, 0.1667, 0.2298], ["C", 0.1667, 0.6667, 0.2442], ["C", 0.3333, 0.0, 0.2442], ["C", 0.1667, 0.1667, 0.2442], ["C", 0.3333, 0.5, 0.2442], ["C", 0.5, 0.8333, 0.2442], ["C", 0.5, 0.3333, 0.2442], ["C", 0.6667, 0.6667, 0.2442], ["C", 0.8333, 0.0, 0.2442], ["C", 0.6667, 0.1667, 0.2442], ["C", 0.8333, 0.5, 0.2442], ["C", 0.0, 0.8333, 0.2442], ["C", 0.0, 0.3333, 0.2442], ["H", 0.1667, 0.6667, 0.2686], ["H", 0.3333, 0.0, 0.2686], ["H", 0.1667, 0.1667, 0.2686], ["H", 0.3333, 0.5, 0.2686], ["H", 0.5, 0.8333, 0.2686], ["H", 0.5, 0.3333, 0.2686], ["H", 0.6667, 0.6667, 0.2686], ["H", 0.8333, 0.0, 0.2686], ["H", 0.6667, 0.1667, 0.2686], ["H", 0.8333, 0.5, 0.2686], ["H", 0.0, 0.8333, 0.2686], ["H", 0.0, 0.3333, 0.2686], ["O", 0.6876, 0.3999, 0.8537], ["O", 0.8318, 0.2358, 0.8405], ["Zr", 0.1748, 0.1805, 0.8103], ["Zr", 0.5088, 0.1716, 0.6946], ["O", 0.8647, 0.4223, 0.9035], ["Zr", 0.4985, 0.3965, 0.8703], ["O", 0.1663, 0.3696, 0.9609], ["O", 0.3138, 0.2628, 0.8462], ["O", 0.9691, 0.2063, 0.9068], ["O", 0.5654, 0.2911, 0.9062], ["O", 0.1324, 0.3949, 0.8533], ["O", 0.0506, 0.4499, 0.7287], ["O", 0.7297, 0.2464, 0.7164], ["O", 0.6603, 0.3417, 0.6637], ["Zr", 0.9225, 0.3092, 0.6951], ["O", 0.8536, 0.1865, 0.9623], ["O", 0.6888, 0.8373, 0.6607], ["O", 0.535, 0.5199, 0.663], ["O", 0.1391, 0.5424, 0.7838], ["O", 0.3802, 0.6521, 0.734], ["Zr", 0.3414, 0.9455, 0.8311], ["Sn", 0.1427, 0.2381, 0.8789], ["O", 0.3472, 0.6746, 0.9631], ["Zr", 0.3954, 0.2909, 0.7529], ["Zr", 0.0482, 0.9142, 0.9264], ["O", 0.1584, 0.0855, 0.9028], ["O", 0.8493, 0.8912, 0.9076], ["O", 0.8506, 0.7432, 0.8489], ["Zr", 0.0194, 0.4091, 0.8202], ["O", 0.5467, 0.5776, 0.8516], ["Zr", 0.7523, 0.4828, 0.9341], ["O", 0.3446, 0.1618, 0.9618], ["O", 0.6408, 0.9165, 0.7154], ["O", 0.1909, 0.5564, 0.913], ["O", 0.8559, 0.6789, 0.6623], ["Zr", 0.9678, 0.7891, 0.8083], ["Zr", 0.6851, 0.5439, 0.6935], ["O", 0.0204, 0.9319, 0.7122], ["O", 0.6758, 0.8636, 0.9632], ["O", 0.9977, 0.0105, 0.6608], ["Zr", 0.8144, 0.93, 0.6971], ["O", 0.0249, 0.7267, 0.8999], ["Zr", 0.3927, 0.5632, 0.9315], ["Sn", 0.2243, 0.4697, 0.752], ["O", 0.3132, 0.1188, 0.7191], ["O", 0.8444, 0.3674, 0.7786], ["Zr", 0.9662, 0.5585, 0.7589], ["O", 0.5291, 0.728, 0.9067], ["Zr", 0.6652, 0.1799, 0.762], ["O", 0.7293, 0.7194, 0.7183], ["O", 0.3157, 0.9451, 0.9102], ["O", 0.8271, 0.6587, 0.9618], ["Zr", 0.0145, 0.3786, 0.9325], ["Zr", 0.7801, 0.0109, 0.9309], ["Zr", 0.6805, 0.7581, 0.8746], ["O", 0.8799, 0.9076, 0.7938], ["Zr", 0.8294, 0.0507, 0.819], ["O", 0.5039, 0.1057, 0.8525], ["Sn", 0.6861, 0.716, 0.7681], ["O", 0.3154, 0.3837, 0.7825], ["O", 0.1447, 0.8495, 0.9611], ["O", 0.553, 0.3708, 0.7182], ["O", 0.9825, 0.0015, 0.9612], ["O", 0.5103, 0.0064, 0.9647], ["O", 0.2296, 0.1015, 0.7729], ["O", 0.3364, 0.1749, 0.6634], ["O", 0.496, 0.0137, 0.6646], ["O", 0.7068, 0.0499, 0.7851], ["Sn", 0.2232, 0.7441, 0.8979], ["O", 0.6492, 0.3173, 0.9638], ["O", 0.9621, 0.1463, 0.7104], ["O", 0.0259, 0.2393, 0.7969], ["O", 0.3365, 0.3952, 0.9004], ["O", 0.5027, 0.5063, 0.9617], ["O", 0.2814, 0.7675, 0.8553], ["O", 0.1725, 0.8462, 0.661], ["O", 0.5306, 0.247, 0.775], ["O", 0.6923, 0.9188, 0.8501], ["O", 0.2191, 0.7985, 0.7191], ["O", 0.1523, 0.3119, 0.6641], ["Zr", 0.1561, 0.1583, 0.6947], ["Zr", 0.8693, 0.5826, 0.8671], ["O", 0.6574, 0.0869, 0.9101], ["O", 0.9811, 0.5908, 0.8297], ["O", 0.1632, 0.9607, 0.8245], ["Zr", 0.689, 0.219, 0.8731], ["Sn", 0.2749, 0.9482, 0.7536], ["Sn", 0.0401, 0.7688, 0.6953], ["O", 0.3927, 0.9432, 0.7886], ["O", 0.9894, 0.4763, 0.6633], ["O", 0.477, 0.0225, 0.7298], ["O", 0.7036, 0.5757, 0.8994], ["Zr", 0.4642, 0.1121, 0.9339], ["O", 0.0194, 0.0969, 0.8448], ["O", 0.9605, 0.4912, 0.9626], ["O", 0.3557, 0.6979, 0.6653], ["Zr", 0.4298, 0.8113, 0.7055], ["O", 0.8247, 0.1564, 0.6613], ["O", 0.253, 0.3312, 0.7243], ["O", 0.0917, 0.78, 0.7724], ["O", 0.8944, 0.5851, 0.7158], ["O", 0.8203, 0.6278, 0.7782]]}, "structure_after_r2scan": {"lattice_angstrom": [[9.228, 5.328, 0.0], [-9.228, 5.328, 0.0], [0.0, 0.0, 43.822]], "sites_fractional": [["Si", 0.001, 0.4945, 0.6272], ["Si", 0.1682, 0.8333, 0.6248], ["Si", 0.9996, 0.9997, 0.6244], ["Si", 0.1639, 0.3274, 0.6283], ["Si", 0.3384, 0.6698, 0.6289], ["Si", 0.3346, 0.1667, 0.6262], ["Si", 0.5059, 0.5017, 0.6271], ["Si", 0.6709, 0.8332, 0.6254], ["Si", 0.5012, 0.9997, 0.6264], ["Si", 0.6674, 0.3327, 0.6263], ["Si", 0.8389, 0.668, 0.6252], ["Si", 0.832, 0.1626, 0.6243], ["C", 0.1674, 0.6631, 0.6123], ["C", 0.3344, 0.9994, 0.6111], ["C", 0.1679, 0.1652, 0.6111], ["C", 0.3332, 0.4978, 0.614], ["C", 0.5015, 0.8328, 0.6118], ["C", 0.5002, 0.3324, 0.6114], ["C", 0.6694, 0.6653, 0.6109], ["C", 0.8331, 0.9977, 0.6096], ["C", 0.665, 0.1657, 0.6109], ["C", 0.8344, 0.4979, 0.6117], ["C", 0.001, 0.8326, 0.6102], ["C", 0.0004, 0.3298, 0.611], ["Si", 0.1674, 0.666, 0.5689], ["Si", 0.3342, 0.0006, 0.5683], ["Si", 0.1675, 0.1673, 0.5683], ["Si", 0.3334, 0.4999, 0.5696], ["Si", 0.5005, 0.8337, 0.5687], ["Si", 0.5004, 0.3336, 0.5685], ["Si", 0.6676, 0.6668, 0.5682], ["Si", 0.8336, 0.9999, 0.5676], ["Si", 0.6664, 0.1669, 0.5682], ["Si", 0.8339, 0.4998, 0.5685], ["Si", 0.0003, 0.8335, 0.5678], ["Si", 0.001, 0.3336, 0.5684], ["C", 0.1667, 0.5, 0.5537], ["C", 0.3333, 0.8333, 0.5537], ["C", 0.1667, 1.0, 0.5537], ["C", 0.3333, 0.3333, 0.5537], ["C", 0.5, 0.6667, 0.5537], ["C", 0.5, 0.1667, 0.5537], ["C", 0.6667, 0.5, 0.5537], ["C", 0.8333, 0.8333, 0.5537], ["C", 0.6667, 1.0, 0.5537], ["C", 0.8333, 0.3333, 0.5537], ["C", 0.0, 0.6667, 0.5537], ["C", 0.0, 0.1667, 0.5537], ["Si", 0.1667, 0.5, 0.5104], ["Si", 0.3333, 0.8333, 0.5104], ["Si", 0.1667, 1.0, 0.5104], ["Si", 0.3333, 0.3333, 0.5104], ["Si", 0.5, 0.6667, 0.5104], ["Si", 0.5, 0.1667, 0.5104], ["Si", 0.6667, 0.5, 0.5104], ["Si", 0.8333, 0.8333, 0.5104], ["Si", 0.6667, 1.0, 0.5104], ["Si", 0.8333, 0.3333, 0.5104], ["Si", 0.0, 0.6667, 0.5104], ["Si", 0.0, 0.1667, 0.5104], ["C", 0.1667, 0.6667, 0.496], ["C", 0.3333, 0.0, 0.496], ["C", 0.1667, 0.1667, 0.496], ["C", 0.3333, 0.5, 0.496], ["C", 0.5, 0.8333, 0.496], ["C", 0.5, 0.3333, 0.496], ["C", 0.6667, 0.6667, 0.496], ["C", 0.8333, 0.0, 0.496], ["C", 0.6667, 0.1667, 0.496], ["C", 0.8333, 0.5, 0.496], ["C", 0.0, 0.8333, 0.496], ["C", 0.0, 0.3333, 0.496], ["Si", 0.1667, 0.6667, 0.453], ["Si", 0.3333, 0.0, 0.453], ["Si", 0.1667, 0.1667, 0.453], ["Si", 0.3333, 0.5, 0.453], ["Si", 0.5, 0.8333, 0.453], ["Si", 0.5, 0.3333, 0.453], ["Si", 0.6667, 0.6667, 0.453], ["Si", 0.8333, 0.0, 0.453], ["Si", 0.6667, 0.1667, 0.453], ["Si", 0.8333, 0.5, 0.453], ["Si", 0.0, 0.8333, 0.453], ["Si", 0.0, 0.3333, 0.453], ["C", 1.0, 0.5, 0.4387], ["C", 0.1667, 0.8333, 0.4387], ["C", 0.0, 0.0, 0.4387], ["C", 0.1667, 0.3333, 0.4387], ["C", 0.3333, 0.6667, 0.4387], ["C", 0.3333, 0.1667, 0.4387], ["C", 0.5, 0.5, 0.4387], ["C", 0.6667, 0.8333, 0.4387], ["C", 0.5, 1.0, 0.4387], ["C", 0.6667, 0.3333, 0.4387], ["C", 0.8333, 0.6667, 0.4387], ["C", 0.8333, 0.1667, 0.4387], ["Si", 1.0, 0.5, 0.3955], ["Si", 0.1667, 0.8333, 0.3955], ["Si", 0.0, 0.0, 0.3955], ["Si", 0.1667, 0.3333, 0.3955], ["Si", 0.3333, 0.6667, 0.3955], ["Si", 0.3333, 0.1667, 0.3955], ["Si", 0.5, 0.5, 0.3955], ["Si", 0.6667, 0.8333, 0.3955], ["Si", 0.5, 1.0, 0.3955], ["Si", 0.6667, 0.3333, 0.3955], ["Si", 0.8333, 0.6667, 0.3955], ["Si", 0.8333, 0.1667, 0.3955], ["C", 0.1667, 0.6667, 0.3811], ["C", 0.3333, 0.0, 0.3811], ["C", 0.1667, 0.1667, 0.3811], ["C", 0.3333, 0.5, 0.3811], ["C", 0.5, 0.8333, 0.3811], ["C", 0.5, 0.3333, 0.3811], ["C", 0.6667, 0.6667, 0.3811], ["C", 0.8333, 0.0, 0.3811], ["C", 0.6667, 0.1667, 0.3811], ["C", 0.8333, 0.5, 0.3811], ["C", 0.0, 0.8333, 0.3811], ["C", 0.0, 0.3333, 0.3811], ["H", 0.1667, 0.6667, 0.3567], ["H", 0.3333, 0.0, 0.3567], ["H", 0.1667, 0.1667, 0.3567], ["H", 0.3333, 0.5, 0.3567], ["H", 0.5, 0.8333, 0.3567], ["H", 0.5, 0.3333, 0.3567], ["H", 0.6667, 0.6667, 0.3567], ["H", 0.8333, 0.0, 0.3567], ["H", 0.6667, 0.1667, 0.3567], ["H", 0.8333, 0.5, 0.3567], ["H", 0.0, 0.8333, 0.3567], ["H", 0.0, 0.3333, 0.3567], ["Si", 0.9956, 0.4999, 0.9994], ["Si", 0.1673, 0.8394, 0.9984], ["Si", 0.9962, 0.9994, 0.9988], ["Si", 0.1675, 0.3381, 0.9989], ["Si", 0.3348, 0.6675, 0.9982], ["Si", 0.3326, 0.1688, 0.9995], ["Si", 0.5007, 0.5009, 0.9998], ["Si", 0.6648, 0.836, 0.9999], ["Si", 0.4985, 0.0023, 0.9993], ["Si", 0.6629, 0.3324, 0.001], ["Si", 0.8354, 0.6699, 0.9995], ["Si", 0.8347, 0.1684, 0.9998], ["C", 0.165, 0.6681, 0.0122], ["C", 0.3317, 0.001, 0.0146], ["C", 0.1633, 0.1674, 0.013], ["C", 0.3333, 0.5006, 0.0145], ["C", 0.4972, 0.8342, 0.0141], ["C", 0.4979, 0.3334, 0.0149], ["C", 0.6674, 0.6685, 0.0137], ["C", 0.8323, 0.0013, 0.0145], ["C", 0.6669, 0.1669, 0.0141], ["C", 0.8308, 0.5009, 0.0145], ["C", 0.9996, 0.835, 0.0141], ["C", 0.9995, 0.3354, 0.0142], ["Si", 0.1669, 0.6675, 0.0563], ["Si", 0.3333, 0.0003, 0.0571], ["Si", 0.1662, 0.1671, 0.0566], ["Si", 0.3336, 0.5004, 0.057], ["Si", 0.4996, 0.8337, 0.0569], ["Si", 0.4997, 0.3336, 0.0574], ["Si", 0.6673, 0.6673, 0.0569], ["Si", 0.8338, 0.0007, 0.0572], ["Si", 0.6671, 0.1667, 0.0571], ["Si", 0.8333, 0.5007, 0.0573], ["Si", 0.0004, 0.8341, 0.057], ["Si", 0.0004, 0.334, 0.0571], ["C", 0.1667, 0.5, 0.0717], ["C", 0.3333, 0.8333, 0.0717], ["C", 0.1667, 1.0, 0.0717], ["C", 0.3333, 0.3333, 0.0717], ["C", 0.5, 0.6667, 0.0717], ["C", 0.5, 0.1667, 0.0717], ["C", 0.6667, 0.5, 0.0717], ["C", 0.8333, 0.8333, 0.0717], ["C", 0.6667, 1.0, 0.0717], ["C", 0.8333, 0.3333, 0.0717], ["C", 0.0, 0.6667, 0.0717], ["C", 0.0, 0.1667, 0.0717], ["Si", 0.1667, 0.5, 0.1149], ["Si", 0.3333, 0.8333, 0.1149], ["Si", 0.1667, 1.0, 0.1149], ["Si", 0.3333, 0.3333, 0.1149], ["Si", 0.5, 0.6667, 0.1149], ["Si", 0.5, 0.1667, 0.1149], ["Si", 0.6667, 0.5, 0.1149], ["Si", 0.8333, 0.8333, 0.1149], ["Si", 0.6667, 1.0, 0.1149], ["Si", 0.8333, 0.3333, 0.1149], ["Si", 0.0, 0.6667, 0.1149], ["Si", 0.0, 0.1667, 0.1149], ["C", 0.1667, 0.6667, 0.1293], ["C", 0.3333, 0.0, 0.1293], ["C", 0.1667, 0.1667, 0.1293], ["C", 0.3333, 0.5, 0.1293], ["C", 0.5, 0.8333, 0.1293], ["C", 0.5, 0.3333, 0.1293], ["C", 0.6667, 0.6667, 0.1293], ["C", 0.8333, 0.0, 0.1293], ["C", 0.6667, 0.1667, 0.1293], ["C", 0.8333, 0.5, 0.1293], ["C", 0.0, 0.8333, 0.1293], ["C", 0.0, 0.3333, 0.1293], ["Si", 0.1667, 0.6667, 0.1724], ["Si", 0.3333, 0.0, 0.1724], ["Si", 0.1667, 0.1667, 0.1724], ["Si", 0.3333, 0.5, 0.1724], ["Si", 0.5, 0.8333, 0.1724], ["Si", 0.5, 0.3333, 0.1724], ["Si", 0.6667, 0.6667, 0.1724], ["Si", 0.8333, 0.0, 0.1724], ["Si", 0.6667, 0.1667, 0.1724], ["Si", 0.8333, 0.5, 0.1724], ["Si", 0.0, 0.8333, 0.1724], ["Si", 0.0, 0.3333, 0.1724], ["C", 1.0, 0.5, 0.1866], ["C", 0.1667, 0.8333, 0.1866], ["C", 0.0, 0.0, 0.1866], ["C", 0.1667, 0.3333, 0.1866], ["C", 0.3333, 0.6667, 0.1866], ["C", 0.3333, 0.1667, 0.1866], ["C", 0.5, 0.5, 0.1866], ["C", 0.6667, 0.8333, 0.1866], ["C", 0.5, 1.0, 0.1866], ["C", 0.6667, 0.3333, 0.1866], ["C", 0.8333, 0.6667, 0.1866], ["C", 0.8333, 0.1667, 0.1866], ["Si", 1.0, 0.5, 0.2298], ["Si", 0.1667, 0.8333, 0.2298], ["Si", 0.0, 0.0, 0.2298], ["Si", 0.1667, 0.3333, 0.2298], ["Si", 0.3333, 0.6667, 0.2298], ["Si", 0.3333, 0.1667, 0.2298], ["Si", 0.5, 0.5, 0.2298], ["Si", 0.6667, 0.8333, 0.2298], ["Si", 0.5, 1.0, 0.2298], ["Si", 0.6667, 0.3333, 0.2298], ["Si", 0.8333, 0.6667, 0.2298], ["Si", 0.8333, 0.1667, 0.2298], ["C", 0.1667, 0.6667, 0.2442], ["C", 0.3333, 0.0, 0.2442], ["C", 0.1667, 0.1667, 0.2442], ["C", 0.3333, 0.5, 0.2442], ["C", 0.5, 0.8333, 0.2442], ["C", 0.5, 0.3333, 0.2442], ["C", 0.6667, 0.6667, 0.2442], ["C", 0.8333, 0.0, 0.2442], ["C", 0.6667, 0.1667, 0.2442], ["C", 0.8333, 0.5, 0.2442], ["C", 0.0, 0.8333, 0.2442], ["C", 0.0, 0.3333, 0.2442], ["H", 0.1667, 0.6667, 0.2686], ["H", 0.3333, 0.0, 0.2686], ["H", 0.1667, 0.1667, 0.2686], ["H", 0.3333, 0.5, 0.2686], ["H", 0.5, 0.8333, 0.2686], ["H", 0.5, 0.3333, 0.2686], ["H", 0.6667, 0.6667, 0.2686], ["H", 0.8333, 0.0, 0.2686], ["H", 0.6667, 0.1667, 0.2686], ["H", 0.8333, 0.5, 0.2686], ["H", 0.0, 0.8333, 0.2686], ["H", 0.0, 0.3333, 0.2686], ["O", 0.6703, 0.3463, 0.8537], ["O", 0.8256, 0.1928, 0.8415], ["Zr", 0.1699, 0.1394, 0.8118], ["Zr", 0.5119, 0.1541, 0.6951], ["O", 0.8581, 0.3805, 0.9046], ["Zr", 0.4898, 0.3529, 0.872], ["O", 0.1652, 0.3541, 0.9617], ["O", 0.3096, 0.2122, 0.8481], ["O", 0.987, 0.1706, 0.9101], ["O", 0.5225, 0.2045, 0.9016], ["O", 0.1319, 0.3419, 0.8527], ["O", 0.0556, 0.428, 0.7285], ["O", 0.7291, 0.2226, 0.7155], ["O", 0.6594, 0.332, 0.6639], ["Zr", 0.9281, 0.2946, 0.6943], ["O", 0.8495, 0.1714, 0.9621], ["O", 0.682, 0.8311, 0.6618], ["O", 0.5334, 0.5099, 0.6636], ["O", 0.1312, 0.4994, 0.7847], ["O", 0.3825, 0.6276, 0.7346], ["Zr", 0.3251, 0.88, 0.8268], ["Sn", 0.1434, 0.189, 0.8805], ["O", 0.3409, 0.6569, 0.9617], ["Zr", 0.3937, 0.2598, 0.7542], ["Zr", 0.022, 0.8638, 0.9287], ["O", 0.1705, 0.0354, 0.9069], ["O", 0.8417, 0.8487, 0.9083], ["O", 0.8469, 0.6946, 0.8504], ["Zr", 0.0154, 0.3617, 0.821], ["O", 0.5427, 0.5329, 0.8515], ["Zr", 0.7869, 0.485, 0.9358], ["O", 0.3337, 0.1682, 0.963], ["O", 0.6472, 0.8976, 0.7187], ["O", 0.1805, 0.5115, 0.9116], ["O", 0.8521, 0.6693, 0.663], ["Zr", 0.9578, 0.7455, 0.8089], ["Zr", 0.6806, 0.5201, 0.6936], ["O", 0.0213, 0.9071, 0.7118], ["O", 0.6673, 0.8473, 0.9634], ["O", 0.9936, 0.9983, 0.6612], ["Zr", 0.8154, 0.9069, 0.6982], ["O", 0.0041, 0.673, 0.9041], ["Zr", 0.3789, 0.5275, 0.9321], ["Sn", 0.2276, 0.4444, 0.7524], ["O", 0.312, 0.0932, 0.7193], ["O", 0.8384, 0.3218, 0.7771], ["Zr", 0.9568, 0.5184, 0.7591], ["O", 0.5179, 0.6775, 0.9055], ["Zr", 0.6611, 0.1342, 0.7607], ["O", 0.7292, 0.6954, 0.7192], ["O", 0.3254, 0.8847, 0.9076], ["O", 0.8502, 0.6688, 0.9617], ["Zr", 0.0033, 0.3428, 0.932], ["Zr", 0.7903, 0.985, 0.9314], ["Zr", 0.6719, 0.7121, 0.8746], ["O", 0.8659, 0.8589, 0.7945], ["Zr", 0.8215, 0.0089, 0.8197], ["O", 0.4944, 0.0316, 0.8469], ["Sn", 0.6792, 0.6769, 0.7684], ["O", 0.3085, 0.3473, 0.7837], ["O", 0.1642, 0.8582, 0.9612], ["O", 0.5481, 0.3505, 0.7188], ["O", 0.9769, 0.9824, 0.9615], ["O", 0.4937, 0.0127, 0.9628], ["O", 0.2274, 0.0674, 0.7735], ["O", 0.334, 0.1672, 0.6637], ["O", 0.4974, 0.0066, 0.6637], ["O", 0.6993, 0.0068, 0.786], ["Sn", 0.2025, 0.6916, 0.895], ["O", 0.659, 0.3339, 0.9637], ["O", 0.9595, 0.1249, 0.7101], ["O", 0.0156, 0.1882, 0.7983], ["O", 0.3303, 0.3494, 0.9024], ["O", 0.502, 0.4998, 0.963], ["O", 0.247, 0.6997, 0.8521], ["O", 0.1692, 0.8402, 0.6614], ["O", 0.5272, 0.2038, 0.7729], ["O", 0.6832, 0.8678, 0.8493], ["O", 0.2161, 0.7693, 0.718], ["O", 0.1423, 0.2998, 0.665], ["Zr", 0.1554, 0.1356, 0.6948], ["Zr", 0.8516, 0.5223, 0.8662], ["O", 0.68, 0.0397, 0.9053], ["O", 0.9664, 0.5346, 0.8298], ["O", 0.1572, 0.9149, 0.8238], ["Zr", 0.6593, 0.1538, 0.8719], ["Sn", 0.2653, 0.9148, 0.7522], ["Sn", 0.0369, 0.739, 0.6949], ["O", 0.384, 0.8926, 0.7843], ["O", 0.9929, 0.4758, 0.664], ["O", 0.4731, 0.9928, 0.7278], ["O", 0.6922, 0.5229, 0.9004], ["Zr", 0.3861, 0.0621, 0.9318], ["O", 0.0153, 0.0474, 0.847], ["O", 0.9705, 0.4827, 0.962], ["O", 0.3537, 0.687, 0.6656], ["Zr", 0.4355, 0.7894, 0.7065], ["O", 0.8208, 0.152, 0.6606], ["O", 0.2524, 0.3041, 0.7252], ["O", 0.0857, 0.7403, 0.7726], ["O", 0.8903, 0.5566, 0.7158], ["O", 0.8123, 0.585, 0.779]]}, "definitions": "The barrier for holes is the channel's valence edge less the insulator's, and that for electrons is the insulator's conduction edge less the channel's. By our own rule, the glass's valence edge passes over one filled level for every 20 anions, which in oxides usually puts it 0.2 to 0.7 eV under the highest, and with nitrogen can put it further. Its conduction edge passes over up to as many empty levels that are spread over fewer than ten atoms.", "notes_on_the_results": {"why_null": "Most of this design's stacks have no gap, so charge can cross their interfaces and pin the line-up. The mean barriers are left null, as are those of each stack with no gap."}, "run_times": ["r²SCAN and HSE06 on the channel's crystal (8 atoms): 8 s on 16 vCPUs (Intel Xeon).", "melt, quench and vibrations of the glass with PET-MAD, 6 runs (105 atoms): 2,081 to 3,328 s each on 4 vCPUs (AMD EPYC).", "r²SCAN relaxation of the glass in the DFT code, 6 runs (105 atoms): 157 to 739 s each on 16 vCPUs (AMD EPYC, Intel Xeon).", "levels of the glass in the DFT code, once with HSE06 and twice with dielectric-dependent PBE0, 6 runs (105 atoms): 251 to 497 s each on 16 vCPUs (AMD EPYC, Intel Xeon).", "melt and quench of the insulator on the channel with PET-MAD, 10 runs (270 atoms): 1,268 to 1,880 s each on 16 vCPUs (AMD EPYC).", "r²SCAN relaxation of the stack in the DFT code, 10 runs (366 atoms): 175 to 508 s each on 16 vCPUs (AMD EPYC, Intel Xeon)."]}